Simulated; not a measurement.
{"formula": "Zr5GaSb3", "space_group": "P6_3/mcm", "property": "Bader charges", "method": {"name": "r²SCAN, with Bader's analysis of the density", "program": "our DFT code", "known_error": "In our tests on over 100 crystals, our DFT code's and VASP's mean charges of an element differed by 0.01 e in the median, and by about 0.3 e at most, in perchlorates, where our DFT code's match a calculation with all the electrons."}, "notes": ["Sites are numbered by element in the order of the structure's list, and are given only where an element's atoms differ by 0.05 e or more.", "A Bader charge is not an oxidation state: in a salt it's usually smaller, and in an alloy it also counts how the atoms share the space.", "Our own script averages the atoms' charges, and gives any maximum of the density on a bond between two like atoms of a non-metal or metalloid to those atoms.", "Electrons between the atoms, as in an electride, count as an atom's unless the density has a maximum there.", "The values leave out spin–orbit coupling."], "structure": {"cell": {"a": 8.665, "c": 5.848}, "sites": [["Zr", "4d", "1/3", "2/3", 0], ["Zr", "6g", 0.2667, 0, 0.25], ["Ga", "2b", 0, 0, 0], ["Sb", "6g", 0.6102, 0, 0.25]], "relaxed_in": "r²SCAN", "starting_structure": "a calculated one from the Open Quantum Materials Database"}, "values": {"mean_charges_e": {"Zr": 1.16, "Ga": -1.17, "Sb": -1.54}, "charges_of_unlike_sites_e": {"Zr1": 0.97, "Zr2": 1.29}, "mean_basin_volumes_Å3": {"Zr": 16.4, "Ga": 20.5, "Sb": 29.3}}, "ground_state": {"method": "r²SCAN", "program": "our DFT code", "energy_above_hull_meV_per_atom": 0, "magnetic_order": "none"}, "run_times": {"this_property": ["Our DFT code, r²SCAN single point with Bader charges (18 atoms, 324 k-points): 17 s on 16 vCPUs (AMD EPYC)."]}}